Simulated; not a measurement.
{"material": "amorphous Si₅₂Ge₄₈ oxide", "family": "silicate glasses and oxynitrides", "design": {"base": "Si", "second": "Ge", "second_percent": 48, "third": null, "third_percent": 0, "fourth": null, "fourth_percent": 0, "nitrogen": 0}, "nominal_atomic_percent": {"Ge": 16.0, "O": 66.67, "Si": 17.33}, "method": "One cell of this glass, which learned potentials quenched from the melt and DFT then relaxed. One cell's values scatter about the glass's. Springs kept the hot anions from pairing. So fast a quench leaves more disorder than a real glass has, and the composition may really crystallise or unmix. VASP then calculated the cells in r²SCAN+rVV10 at one k-point, without spin. A cell counts as relaxed if no force is over 0.15 eV/Å. A learned potential proposes how the ions follow a strain or a field, and directions in which it slides are pinned. That can leave one cell's modulus a fifth too high. The moduli are Voigt's averages, an upper bound. Neighbours are counted within 1.32 times the cation's usual distance to its three nearest anions, and their means are over the cations. The mean bond length averages each kind of bond's median. The formation energy is from the elements' crystals and molecules, whose runs had their own cutoff and k-meshes, with no correction. The electrons' responses are plain r²SCAN's. The spectrum is of independent electrons on a finer mesh, with the empty bands raised by HSE06's shift. Tauc's line is fitted where α is 30,000 to 200,000 per cm, and no gap is given where it ends well below the cells' lowest transitions. The index is at 633 nm, from ε∞ in a finite field, with that spectrum's dispersion.", "check_against_measurements": {"summary": "Against measurements on dense films and bulk glasses of oxides and oxynitrides, this method's mean error, and its root-mean-square error in a change, were: density 1% low and 5% (45 cases); Young's modulus 18% low and 21% (29 cases); index 1% high and 3% (34 cases); dielectric constant κ 3% low and 37% (76 cases); Tauc gap 13% low and 23% (31 cases, and 1 with no value). Over amorphous materials of all sorts, they were 1% high and 2% for 50 bond lengths, and 1% high and 13% for 53 coordination numbers. No formation energy or thermal conductivity was compared.", "properties": {"density": {"bar": "met", "least_change_taken_as_resolved": "12%"}, "Young's modulus": {"bar": "missed, with an error in a change of 21% (23% among films), against a bar of 11% and 64% for predicting no change", "least_change_taken_as_resolved": "26%"}, "refractive index": {"bar": "missed, with an error in a change of 4.1% among films, against a bar of 3.5% and 19% for predicting no change", "least_change_taken_as_resolved": "7%"}, "dielectric constant κ": {"bar": "missed, with an error in a change of 37% (45% among films), against a bar of 15% and 90% for predicting no change", "least_change_taken_as_resolved": "45%"}, "Tauc gap": {"bar": "missed, with an error in a change of 23%, against a bar of 9% and 39% for predicting no change", "least_change_taken_as_resolved": "26%"}, "mean bond length": {"bar": "missed, with an error in a change of 2.7% among films, against a bar of 2% and 22% for predicting no change", "least_change_taken_as_resolved": "4%"}, "mean coordination number": {"bar": "missed, with an error in a change of 13% (15% among films), against a bar of 10% and 69% for predicting no change", "least_change_taken_as_resolved": "17%"}}}, "atoms_in_the_cell": {"Ge": 16, "O": 66, "Si": 17}, "density_g_per_cm3": 3.176, "youngs_modulus_gpa": 68.298, "mean_coordination": 4.0, "mean_bond_length_angstrom": 1.685, "formation_energy_ev_per_atom": -2.352, "bulk_modulus_gpa": 37.454, "shear_modulus_gpa": 28.551, "failures": [], "structure_from_the_learned_potential": {"cubic_cell_side_angstrom": 11.283, "positions_angstrom": {"Ge": [[7.403, 2.297, 5.88], [10.24, 10.859, 1.267], [6.278, 4.646, 7.597], [9.738, 6.305, 3.934], [8.506, 9.379, 3.997], [3.987, 1.589, 3.803], [3.063, 8.015, 10.073], [2.587, 8.299, 1.973], [8.617, 7.623, 9.087], [6.33, 3.838, 10.872], [5.992, 8.152, 10.646], [1.503, 0.771, 2.299], [8.86, 1.217, 3.229], [3.795, 6.226, 6.307], [2.594, 2.04, 8.917], [10.906, 3.02, 1.389]], "O": [[7.832, 4.537, 0.256], [7.103, 9.298, 0.064], [7.457, 9.206, 5.358], [10.228, 2.512, 11.109], [6.8, 9.754, 7.847], [4.818, 0.371, 2.875], [9.661, 8.053, 3.987], [7.012, 7.163, 9.633], [2.463, 5.907, 7.384], [3.205, 6.256, 9.921], [7.514, 9.097, 2.596], [0.241, 10.01, 8.243], [4.167, 9.154, 2.052], [2.518, 1.228, 7.358], [5.008, 4.619, 0.418], [10.014, 2.536, 2.867], [4.394, 3.194, 3.26], [0.994, 1.864, 9.554], [9.118, 5.41, 2.556], [4.384, 1.412, 5.474], [4.623, 8.791, 9.818], [6.096, 2.18, 0.042], [0.145, 5.971, 3.852], [7.072, 0.887, 6.841], [4.669, 11.103, 7.491], [2.25, 8.606, 0.232], [6.155, 3.478, 6.275], [0.849, 5.286, 9.35], [0.12, 4.694, 1.443], [1.163, 2.192, 1.372], [9.918, 0.618, 9.109], [6.614, 5.723, 2.242], [2.059, 4.41, 3.193], [9.194, 10.991, 4.127], [5.051, 11.084, 0.342], [4.137, 5.807, 2.638], [3.659, 7.788, 5.531], [5.17, 7.203, 0.599], [2.25, 1.302, 3.778], [7.943, 5.119, 7.641], [5.248, 6.019, 7.271], [2.965, 3.753, 8.838], [8.431, 7.769, 7.347], [10.494, 4.924, 7.379], [8.972, 5.551, 5.276], [0.108, 11.042, 2.588], [9.668, 6.313, 9.557], [9.689, 9.236, 1.092], [3.805, 4.969, 5.118], [7.528, 1.914, 4.15], [0.012, 7.394, 7.947], [1.259, 8.693, 6.141], [8.772, 0.524, 1.593], [6.031, 3.882, 9.153], [2.316, 8.569, 8.607], [8.938, 3.061, 6.281], [9.295, 9.228, 9.5], [1.769, 6.74, 1.901], [3.043, 10.431, 5.558], [2.069, 8.831, 3.602], [8.291, 7.139, 0.82], [11.216, 0.041, 11.199], [9.222, 10.286, 7.082], [2.659, 11.147, 1.387], [3.83, 1.42, 9.97], [6.284, 0.52, 9.382]], "Si": [[10.92, 1.312, 10.209], [10.902, 5.956, 8.559], [1.013, 5.476, 2.573], [5.284, 0.995, 10.556], [2.529, 8.931, 5.171], [6.212, 11.26, 7.875], [9.976, 10.375, 8.52], [4.207, 10.744, 1.67], [2.407, 5.27, 8.89], [5.215, 5.84, 1.452], [3.589, 0.383, 6.459], [8.152, 8.72, 1.155], [0.971, 8.662, 7.73], [9.105, 4.654, 6.609], [3.612, 4.583, 3.576], [7.984, 9.248, 6.874], [8.008, 5.668, 1.435]]}}, "structure_relaxed_by_dft": {"cubic_cell_side_angstrom": 11.212, "positions_angstrom": {"Ge": [[7.321, 2.255, 5.837], [10.186, 10.8, 1.259], [6.237, 4.621, 7.578], [9.718, 6.281, 3.941], [8.424, 9.324, 3.98], [4.026, 1.604, 3.774], [3.048, 8.013, 9.991], [2.569, 8.272, 1.937], [8.555, 7.52, 9.025], [6.272, 3.815, 10.854], [5.959, 8.117, 10.553], [1.515, 0.814, 2.283], [8.756, 1.225, 3.175], [3.755, 6.197, 6.275], [2.581, 2.027, 8.87], [10.809, 3.028, 1.337]], "O": [[7.795, 4.47, 0.301], [7.104, 9.251, 0.02], [7.336, 9.137, 5.318], [10.121, 2.513, 10.994], [6.747, 9.645, 7.847], [4.854, 0.376, 2.856], [9.61, 8.025, 4.03], [6.942, 7.063, 9.563], [2.442, 5.875, 7.374], [3.227, 6.25, 9.889], [7.459, 9.01, 2.563], [0.232, 9.951, 8.183], [4.161, 9.086, 2.075], [2.516, 1.258, 7.292], [4.962, 4.609, 0.48], [9.918, 2.54, 2.816], [4.435, 3.215, 3.247], [0.958, 1.857, 9.447], [9.081, 5.383, 2.575], [4.416, 1.381, 5.443], [4.604, 8.791, 9.725], [6.036, 2.157, 0.093], [0.203, 5.977, 3.798], [7.02, 0.815, 6.764], [4.617, 10.991, 7.457], [2.23, 8.633, 0.206], [6.086, 3.438, 6.271], [0.87, 5.248, 9.368], [0.092, 4.703, 1.379], [1.143, 2.203, 1.313], [9.8, 0.605, 9.029], [6.593, 5.745, 2.25], [2.066, 4.369, 3.088], [9.102, 10.944, 4.096], [5.051, 10.966, 0.331], [4.132, 5.844, 2.694], [3.613, 7.746, 5.476], [5.125, 7.2, 0.592], [2.277, 1.361, 3.752], [7.916, 5.041, 7.628], [5.237, 6.01, 7.206], [2.987, 3.733, 8.828], [8.36, 7.659, 7.279], [10.464, 4.82, 7.383], [8.977, 5.489, 5.277], [0.114, 11.018, 2.585], [9.602, 6.22, 9.537], [9.673, 9.16, 1.117], [3.696, 4.907, 5.121], [7.412, 1.926, 4.089], [11.21, 7.32, 7.922], [1.199, 8.62, 6.073], [8.684, 0.513, 1.542], [5.953, 3.879, 9.137], [2.315, 8.523, 8.503], [8.877, 2.987, 6.237], [9.234, 9.128, 9.435], [1.794, 6.698, 1.803], [2.989, 10.377, 5.502], [2.009, 8.792, 3.549], [8.275, 7.082, 0.781], [11.14, 0.041, 11.098], [9.145, 10.17, 7.009], [2.675, 11.099, 1.39], [3.79, 1.376, 9.933], [6.263, 0.549, 9.314]], "Si": [[10.817, 1.306, 10.11], [10.849, 5.877, 8.551], [1.023, 5.455, 2.496], [5.259, 0.973, 10.504], [2.473, 8.88, 5.114], [6.163, 11.155, 7.833], [9.889, 10.288, 8.452], [4.218, 10.667, 1.671], [2.421, 5.246, 8.885], [5.183, 5.858, 1.48], [3.568, 0.376, 6.41], [8.129, 8.658, 1.126], [0.942, 8.594, 7.666], [9.078, 4.57, 6.596], [3.592, 4.572, 3.557], [7.895, 9.14, 6.825], [7.983, 5.633, 1.442]]}}, "run_times": ["melt and quench on the learned potential PET-MAD-S 1.6 (with VASP's single points, to correct its pressure), 6 runs (99 to 102 atoms): 4,072 to 9,634 s each on 4 vCPUs (AMD EPYC, Intel Xeon).", "r²SCAN+rVV10 relaxation in VASP, 6 runs (99 to 102 atoms): 577 to 1,751 s each on 16 vCPUs (AMD EPYC, Intel Xeon).", "r²SCAN response to a field in VASP, 4 runs (99 to 102 atoms): 1,279 to 3,239 s each on 16 vCPUs (AMD EPYC, Intel Xeon).", "r²SCAN response to a field in VASP (again, by damped steps, as the Born charges had missed their sum rule), 3 runs (99 atoms): 2,596 to 4,060 s each on 16 vCPUs (AMD EPYC).", "r²SCAN+rVV10 force constants in VASP, 4 runs (99 to 102 atoms): 1,189 to 2,217 s each on 16 vCPUs (AMD EPYC, Intel Xeon).", "r²SCAN+rVV10 elastic constants in VASP, 6 runs (99 to 102 atoms): 1,390 to 2,364 s each on 16 vCPUs (AMD EPYC, Intel Xeon).", "HSE06 levels in VASP, 4 runs (99 to 102 atoms): 240 to 327 s each on 16 vCPUs (AMD EPYC, Intel Xeon).", "r²SCAN optical spectrum in VASP, 4 runs (99 to 102 atoms): 701 to 1,272 s each on 16 vCPUs (AMD EPYC)."]}